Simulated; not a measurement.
{"formula": "RbGeBr2Cl", "space_group": "P4/mmm", "property": "band gap", "method": {"name": "HSE06, without phonons or spin–orbit coupling, but for the values that name the coupling", "program": "dft", "known_error": "In our tests on 31 oxides and halides of Zn, Cd, Ga, In, Ge, Sn or Sb, HSE06's gap was nearly always narrower than the measured one, by 0.55 eV on average."}, "notes": ["The change that spin–orbit coupling makes to the gap is from HSE06 made self-consistent with it.", "If this is a halide perovskite, its gap with the coupling is far too narrow: in our tests by 0.5 eV with germanium, and in static cubic cells by 1.1 to 2.1 with tin and 1.5 with lead."], "values": {"band_gap_eV": 0.74, "gap_type": "direct", "valence_top_at": "A", "conduction_bottom_at": "A", "least_direct_gap_eV": 0.74, "band_gap_with_spin_orbit_eV": 0.63, "least_direct_gap_with_spin_orbit_eV": 0.63}, "structure": {"cell": {"a": 5.464, "c": 5.173}, "sites": [["Rb", "1a", 0, 0, 0], ["Ge", "1d", 0.5, 0.5, 0.5], ["Br", "2e", 0, 0.5, 0.5], ["Cl", "1c", 0.5, 0.5, 0]], "relaxed_in": "r²SCAN+rVV10", "starting_structure": "a calculated one from the Alexandria database"}, "ground_state": {"method": "r²SCAN+rVV10", "program": "dft", "energy_above_hull_meV_per_atom": 38, "band_gap_eV": 0.4, "magnetic_order": "none"}, "run_times": {"this_property": ["HSE06 single point with band energies (5 atoms, 108 k-points, bands at 1 k-point): 9 s on 16 vCPUs (Intel Xeon).", "r²SCAN+SOC single point with band energies (5 atoms, 5×5×5 k-mesh, with a search for the band edges over many further k-points): 5 s on 16 vCPUs (Intel Xeon).", "HSE06+SOC single point with band energies (5 atoms, 108 k-points, bands at 1 k-point): 41 s on 16 vCPUs (Intel Xeon).", "r²SCAN single point, 2 runs (5 atoms): 4 s (250 k-points) and 6 s (54 k-points) on 4 vCPUs.", "r²SCAN single point with band energies, 2 runs (5 atoms, 128 k-points): 3 s (bands at 3 k-points) and 11 s (bands at 98 k-points) on 4 vCPUs.", "Together these used 16 vCPU-minutes."]}}